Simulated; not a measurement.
{"formula": "BaWO4", "space_group": "I4_1/a", "property": "point defect", "of": {"defect": "interstitial H"}, "method": {"name": "r²SCAN supercell at one k-point, searched from several starting structures in PBEsol, relaxed in VASP, given its energies by single points in our DFT code, corrected for its size, and set against HSE06's band edges", "program": "VASP 6.6.1 for the supercells' structures, with our DFT code for their energies, our DFT code for the band edges and the permittivity, and pydefect 0.10.1 for the correction", "known_error": "Hydrogen's levels were 0.07 eV from measured ones on average in eight semiconductors, though in wide gaps it came out deep where a shallow state is also seen; formation energies were 0.5 eV off for Schottky and Frenkel pairs, nearly all in halides, and a like calculation of neutral oxygen vacancies was 0.8 eV off. All those tests but the oxygen vacancies' had VASP's energies for the supercells, and not our DFT code's. The cells weren't relaxed again in our DFT code, which would usually change the energies only slightly."}, "notes": ["Charges from +1 to −1 were calculated, in a supercell of 60 atoms whose images lie 10.9 Å apart. There, at one mean-value k-point, away from Γ, VASP relaxed twelve defect structures with PBEsol, and then, with r²SCAN, the best at each charge that the defect held. A relaxation stops, often at its first step in the second functional, once it is predicted to gain under 4 meV more in the first or 8 meV in the second, and that gain is counted. One that runs out of steps may have up to 50 meV left. The size correction (after Kumagai and Oba) uses a static permittivity of 7.6 to 9.2 by axis.", "Only its likeliest places were calculated, so a lower one may have been missed. Only the nearest neighbours are listed, so longer bonds may be left out. In such a compound of W, HSE06's gap may be too wide as well as too narrow, and the levels' depths err with it. The edges' error also passes into the formation energies of charged states, and of those with a shallow or localised carrier.", "The remaining notes are on the crystal's structure and ground state.", "In a wide-gap oxide of Ti, V, Nb, Ta, Mo or W, the gap in r²SCAN is typically 0 to 15% below the measured edge of absorption, by our tests."], "structure": {"origin_choice": 2, "cell": {"a": 5.644, "c": 12.683}, "sites": [["Ba", "4a", 0, 0.25, 0.125], ["W", "4b", 0, 0.25, 0.625], ["O", "16f", 0.125, 0.0197, 0.7036]], "relaxed_in": "r²SCAN", "starting_structure": "a calculated one from the Materials Project"}, "values": {"host_band_gap_eV": 6.32, "stable_charges": [1, -1], "transition_levels": [{"charges": "+1/-1", "above_valence_band_eV": 4.16, "below_conduction_band_eV": 2.16}], "formation_energy_with_fermi_level_at_valence_band_top_eV": {"+1": -1.96, "0": 2.83, "-1": 6.35}, "formation_energy_with_fermi_level_in_mid_gap_eV": 1.19, "growth_for_these_energies": {"favours_the_defect": "most", "chemical_potentials_from_elements_at_0_K_eV": {"H": -0.71}, "in_equilibrium_with": ["H₂ gas at 1000 K and 1 bar"]}}, "ground_state": {"method": "r²SCAN", "program": "our DFT code", "energy_above_hull_meV_per_atom": 0, "magnetic_order": "none"}, "notes_on_the_results": {"notes": ["Aligned by the mean electrostatic potential, HSE06's valence-band top lies 0.71 eV below r²SCAN's, and its conduction-band bottom 0.42 eV above r²SCAN's, whose gap is 5.19 eV with the supercell's settings. These values leave out spin–orbit coupling, which narrows the ground state's gap by 0.05 eV. Unless it is said below, a deep level stays put while those edges move, so its depth changes by that edge's shift.", "The formation energies and levels are from single points in our DFT code with r²SCAN, at the same k-point, on the structures that VASP relaxed: the perfect cell's and the defect's at charges of +1, 0 and −1. The elements' energies are our DFT code's too, as the chemical potentials are. The structures, the spins and the orbitals that decide which states count are VASP's. So are r²SCAN's own gap and band edges above.", "The level (+1/−1) takes more than one electron at once (negative U), and there the charge 0 lies 0.64 eV higher.", "At a charge of +1, it has 1 O at 1.06 Å. At a charge of −1, it has 1 W at 1.75 Å.", "H₂ is taken as no richer than at 1000 K and 1 bar, and all else is at 0 K. Steam and hydrogen's other gaseous compounds are counted only as solids at 0 K, so in a crystal that hydrogen reduces easily the true formation energy is higher. With the Fermi level less than 1.96 eV above the valence-band top its energy is below zero, so it would form until it had pushed the Fermi level back.", "The remaining notes are on the crystal's structure and ground state.", "The crystal's relaxation began in space group C2/c with 12 atoms in the primitive cell, and ended within 0.03 Å of the higher symmetry of space group I4_1/a."]}, "run_times": {"this_property": ["Our DFT code, r²SCAN single point, 6 runs: from 8 s (12 atoms, 45 k-points) to 42 s (61 atoms, 1 k-point, spin-polarised) on 4 vCPUs, summing to 2.5 min.", "Our DFT code, HSE06 single point with band energies (12 atoms, 32 k-points, bands at 6 k-points): 72 s on 16 vCPUs (AMD EPYC).", "Our DFT code, r²SCAN single point with band energies (12 atoms, 112 k-points, bands at 4 k-points): 10 s on 4 vCPUs (AMD EPYC).", "Our DFT code, r²SCAN DFPT Γ-point phonons, permittivity and Born charges with their ground state (12 atoms, 45 k-points, further k-points of its own for the field's response): 12 s on 16 vCPUs (AMD EPYC).", "pydefect, finite-size charge corrections, 12 runs: 2 to 3 s each on 4 vCPUs (AMD EPYC), summing to 25 s.", "Its runs, timed or not, include those on the perfect crystal, and any on an element, but not those behind its hull of competing phases."]}}